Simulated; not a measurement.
{"formula": "MgCuAs", "space_group": "P4/nmm", "property": "point defect", "of": {"defect": "Li on Mg's site"}, "method": {"name": "HSE06 supercell at one k-point, with the atoms held where r²SCAN left them after a search in PBEsol, and corrected for its size", "program": "VASP 6.6.1, with our DFT code for the band gap and the permittivities, and pydefect 0.10.1 for the correction"}, "notes": ["Charges from +1 to −1 were calculated, in a supercell of 48 atoms whose images lie 10.1 Å apart. There, at one mean-value k-point, away from Γ, VASP relaxed eight defect structures with PBEsol, and then, with r²SCAN, the best at each charge that the defect held. A relaxation stops, often at its first step in the second functional, once it is predicted to gain under 4 meV more in the first or 8 meV in the second, and that gain is counted. One that runs out of steps may have up to 50 meV left. The size correction (after Kumagai and Oba) uses a static permittivity of 22 to 26 by axis, from our DFT code's perturbation theory with r²SCAN. That functional gives this crystal a direct gap of only 0.12 eV, so the permittivity is a rough one, from a coarse k-mesh that avoids the points of high symmetry.", "Only the nearest neighbours are listed, so longer bonds may be left out.", "A shallow level's depth isn't the hybrid's own, since the model takes its mass and permittivity from the study in r²SCAN.", "The remaining notes are on the crystal's structure and ground state.", "A real form can lie above another if it is made at high pressure or temperature. DFT can also misrank two forms, as r²SCAN puts rutile above anatase, and hcp Co above bcc."], "caution": "Some of these results are doubtful; see the notes after them.", "structure": {"origin_choice": 2, "cell": {"a": 3.961, "c": 6.266}, "sites": [["Mg", "2c", 0.25, 0.25, 0.3209], ["Cu", "2a", 0.75, 0.25, 0], ["As", "2c", 0.25, 0.25, 0.7466]], "relaxed_in": "r²SCAN", "starting_structure": "a calculated one from the Materials Project"}, "values": {"host_band_gap_eV": 0.23, "stable_charges": [0, -1], "transition_levels": [{"charges": "0/-1", "above_valence_band_eV": 0.0, "below_conduction_band_eV": 0.23, "kind": "shallow acceptor"}]}, "ground_state": {"method": "r²SCAN", "program": "our DFT code", "energy_above_hull_meV_per_atom": 22, "magnetic_order": "none"}, "notes_on_the_results": {"notes": ["VASP then ran HSE06 on two of the defect's structures and on the perfect cell, with the atoms held. Those are the states that were stable in r²SCAN or might become so, and the hybrid hasn't tested any other charge. The valence-band top is the perfect cell's highest level, moved by r²SCAN's step from its k-point to the true top, and the gap of 0.2 eV is HSE06's by our DFT code.", "As the Fermi level rises through the gap, the defect's charge goes from 0 to −1. (0/−1) is shallow: no deeper state of its hole was found, and a hydrogen-like model with a calculated band mass of 0.26 free-electron masses binds it by under 0.01 eV. No positive state was found to be stable in the gap.", "Counting from the valence-band top, the study from r²SCAN's energies, in the same gap, has (0/−1) shallow, under 0.01 eV from the valence-band top by a hydrogen-like model.", "At a charge of −1, it has 5 As at 2.64 to 2.85 Å and 4 Cu at 2.79 Å, where Mg had 5 As at 2.67 to 2.83 Å and 4 Cu at 2.82 Å.", "In HSE06 some of the charge is in a band at a charge of 0, so that state is left out.", "These further numbers aren't settled. A state at a charge of 0 isn't counted, since some of the charge is in a band. If it is counted, then by HSE06's own states, at 0 and −1, (0/−1) lies 0.45 eV inside the valence band. The energy of so spread a hole depends on the cell. At its one k-point, the perfect crystal's highest filled level lies 0.73 eV below the valence-band top, and the hole gains up to 0.17 eV by exchange with itself.", "The remaining notes are on the crystal's structure and ground state.", "Another structure of this formula, in space group Pnma, lies 7 meV per atom below the crystal.", "In r²SCAN, a gap as narrow as this crystal's is often half the real one, or less."], "on_the_method": {"known_error": "Only two deep acceptors' levels were checked, which were 0.06 and 0.13 eV deeper than measured."}}, "run_times": {"this_property": ["Our DFT code, r²SCAN single point (6 atoms, 96 k-points): 6 s on 4 vCPUs (AMD EPYC).", "Our DFT code, HSE06 single point with band energies, 2 runs (6 atoms, 245 k-points, bands at 5 k-points): 74 s to 1.7 min each on 16 vCPUs (AMD EPYC).", "Our DFT code, r²SCAN single point with band energies (6 atoms, 216 k-points, bands at 4 k-points): 7 s on 4 vCPUs (AMD EPYC).", "Our DFT code, r²SCAN DFPT permittivity and Born charges with their ground state (6 atoms, 108 k-points): 3.4 min on 4 vCPUs (AMD EPYC).", "Our DFT code, r²SCAN DFPT Γ-point phonons with their ground state (6 atoms, 108 k-points): 4.2 min on 4 vCPUs (AMD EPYC).", "pydefect, finite-size charge corrections, 8 runs: 2 to 3 s each on 4 vCPUs (AMD EPYC), summing to 17 s.", "Its runs, timed or not, include those on the perfect crystal, and the semilocal search for the defect's structures."]}}